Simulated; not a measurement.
{"formula": "KCa2Cd2Sb3", "space_group": "Pnma", "property": "orbital make-up of the electronic states", "method": {"name": "r²SCAN+rVV10, with Löwdin's projections of the states", "program": "our DFT code", "known_error": "In our tests on 61 crystals, our DFT code and VASP agreed within 0.05 eV on a centre and 1 point on a share nine times in ten, but another choice of orbitals often changes a share by 10 to 60% of itself, and typically moves a centre by 0.1 eV, or by 0.3 for an early metal's d and 0.7 for a metal's p."}, "notes": ["Our DFT code projects the states on free atoms' orbitals, made orthogonal by Löwdin's method, and our own script averages over energy, so counts and shares are approximate.", "A shell's centre is the mean energy of the middle 80% of its filled states, over all its element's atoms, and its marks are the means around their 10% and 90% points. Its count includes its share of the bonds, so a formally empty shell has one too.", "In our tests against measurement (in arXiv:1505.05245 and arXiv:2007.11150), r²SCAN put the d states of Zn and Cd 1.6 to 3.2 eV too high.", "Energies are from the valence-band top, and states are counted down to −17 eV. A shell may have gaps between its marks, so its centre is a mean and needn't be a level. Weight in a distant band can pull a mark far out, and the centre too.", "The shares of the highest filled and the lowest empty state are means over any states that are degenerate with them. Those within 0.3 eV can differ, since a flatter band nearby can outweigh that state.", "The empty d shell of Ca is projected on for the shares, and not for the counts.", "The d shell of Ca is wide enough to take in part of the neighbours' states, so its weight in the filled states can be too high.", "These states are calculated without spin–orbit coupling, which would split Sb 5p, and could mix or swap the make-up of the band edges.", "The remaining notes are on the crystal's structure and ground state.", "The ground state's band edges weren't searched for again with spin–orbit coupling, so its gap with that may be too wide. The ground state's two gaps alone don't show whether spin–orbit coupling has inverted the bands.", "With spin–orbit coupling a gap in r²SCAN+rVV10 is usually too narrow, unless the bands are inverted, so it needn't be nearer the real one than the gap without."], "caution": "Some of these results are doubtful; see the notes after them.", "values": {"filled_shells": {"K 3p": {"electrons_per_atom": 6.0, "centre_eV": -15.02, "lower_mark_eV": -15.2, "upper_mark_eV": -14.9}, "Cd 4d": {"electrons_per_atom": 10.0, "centre_eV": -9.24, "lower_mark_eV": -9.8, "upper_mark_eV": -8.6}, "Sb 5s": {"electrons_per_atom": 1.8, "centre_eV": -9.15, "lower_mark_eV": -10.1, "upper_mark_eV": -6.3}, "Sb 5p": {"electrons_per_atom": 4.8, "centre_eV": -2.09, "lower_mark_eV": -4.3, "upper_mark_eV": -0.9}}, "shares_within_0.3_eV_of_the_valence_band_top_percent": {"Sb 5p": 88, "Ca 3d": 6, "Cd 4d": 2, "the rest": 4}, "shares_within_0.3_eV_of_the_conduction_band_bottom_percent": {"Ca 3d": 35, "Sb 5p": 14, "Sb 5s": 4, "the rest": 47}, "shares_of_the_highest_filled_state_percent": {"Sb 5p": 94, "Cd 4d": 2, "Ca 3d": 1, "the rest": 2}, "shares_of_the_lowest_empty_state_percent": {"Ca 3d": 36, "Sb 5p": 10, "Sb 5s": 5, "the rest": 49}}, "structure": {"cell": {"a": 12.309, "b": 4.757, "c": 15.928}, "sites": [["K", "4c", 0.0885, 0.25, 0.0402], ["Ca", "4c", 0.143, 0.25, 0.7767], ["Ca", "4c", 0.3987, 0.25, 0.9223], ["Cd", "4c", 0.1236, 0.25, 0.2798], ["Cd", "4c", 0.2027, 0.25, 0.5729], ["Sb", "4c", 0.2909, 0.25, 0.4072], ["Sb", "4c", 0.3873, 0.25, 0.6888], ["Sb", "4c", 0.418, 0.25, 0.1233]], "relaxed_in": "r²SCAN+rVV10", "starting_structure": "a calculated one from the Materials Project"}, "ground_state": {"method": "r²SCAN+rVV10", "program": "our DFT code", "energy_above_hull_meV_per_atom": 0, "magnetic_order": "none"}, "notes_on_the_results": {"notes": ["The highest energy at which K 3p holds most of the states is −14.90 eV, and the next band begins 4.50 eV above that.", "The rest of the states lies in shells that aren't named, such as most elements' outer s, or in no orbital, as between the atoms. At the conduction-band bottom it is so large that the named shells are a poor description. Most metals' empty p shells aren't projected on, so their neighbours' counts and shares take in part of that weight.", "The remaining notes are on the crystal's structure and ground state.", "In r²SCAN+rVV10, a gap as narrow as this crystal's is often half the real one, or less."]}, "run_times": {"this_property": ["Our DFT code, r²SCAN+rVV10 single point with density of states, 2 runs (32 atoms, 54 k-points, 240-point k-mesh for the density of states): 2.8 to 2.9 min each on 16 vCPUs (AMD EPYC).", "Of these, the runs added for the analysis of the shells (methods run: r²SCAN+rVV10) used 45 vCPU-minutes.", "Of these, the runs added for the analysis of the band edges (methods run: r²SCAN+rVV10) used 46 vCPU-minutes.", "A calculation may also rest on runs that weren't added for it."]}}